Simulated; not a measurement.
{"formula": "CaCu4Si2", "space_group": "Cmmm", "property": "relaxed structure and formation energy", "method": {"name": "r²SCAN", "program": "dft", "known_error": "On alloys and other crystals with few anions or none in our tests, it missed measured formation enthalpies by 0.05 eV per atom and volumes by 1.5% on average. Its competing phases and elements may have used any of our builds. Put on one zero, their energies agreed within 0.13 meV per atom in nine of ten, but about one magnetic run in fifty ended in another state."}, "notes": ["A learned potential took the relaxation's first steps, and DFT finished it. No distortion of lower symmetry was looked for, except any that an order of spins or orbitals brings, so the crystal may be unstable against one.", "The hull is built from a list of measured and predicted phases of these elements, in the same method. Most of those were relaxed by a learned potential and then loosely by DFT, which in a few left the potential's cell as it was.", "In our tests the cohesive energies of 22 transition metals missed by 0.4 eV per atom on average, and a compound carries its elements' errors in proportion.", "The states at the Fermi level are averaged over about 0.1 eV.", "A label such as Cu1 counts that element's sites, in the structure's order.", "The formation energy is relative to fcc Ca, fcc Cu and diamond Si.", "Our list of phases has no other structure of this formula, so none was compared."], "structure": {"cell": {"a": 4.04, "b": 12.61, "c": 4.061}, "sites": [["Ca", "2a", 0, 0, 0], ["Cu", "4i", 0, 0.3114, 0], ["Cu", "4j", 0, 0.1905, 0.5], ["Si", "4j", 0, 0.4038, 0.5]], "relaxed_in": "r²SCAN", "before_relaxation": {"source": "a guess, made by putting other elements into a known structure and scaling its cell", "space_group": "Cmmm", "cell": {"a": 4.17, "b": 12.674, "c": 4.206}, "sites": [["Ca", "2a", 0, 0, 0], ["Cu", "4i", 0, 0.3103, 0], ["Cu", "4j", 0, 0.193, 0.5], ["Si", "4j", 0, 0.4004, 0.5]]}}, "values": {"formation_energy_eV_per_atom": -0.276, "energy_above_hull_meV_per_atom": 32, "cohesive_energy_eV_per_atom": 4.13, "band_gap_eV": 0.0, "states_at_fermi_level_per_eV_per_atom": 0.32, "unenhanced_sommerfeld_coefficient_mJ_per_K2_per_mol_of_atoms": 0.76, "density_g_per_cm3": 5.63, "volume_Å3_per_atom": 14.78, "magnetic_order": "none", "dimensions_of_bonding": 3, "is_polar": false, "nearest_neighbours_Å": {"Cu–Si": 2.34, "Ca–Si": 3.11}, "neighbours": {"Ca": "8 Si at 3.11 Å and 8 Cu (4 at 3.12 and 4 at 3.15 Å)", "Cu1": "2 Si at 2.34 Å, 8 Cu (2 at 2.54, 2 at 2.55 and 4 at 2.86 Å) and 2 Ca at 3.12 Å", "Cu2": "3 Si (2 at 2.34 and 1 at 2.69 Å), 8 Cu (2 at 2.52, 2 at 2.54 and 4 at 2.86 Å) and 2 Ca at 3.15 Å", "Si": "5 Cu (4 at 2.34 and 1 at 2.69 Å), 1 Si at 2.43 Å and 4 Ca at 3.11 Å"}, "lowest_mixture_of_other_formulas": [{"formula": "CaCu2Si2", "space_group": "I4/mmm", "share_of_atoms": 0.714, "formation_energy_eV_per_atom": -0.432, "structure_is_from": "the Materials Project"}, {"formula": "Cu", "share_of_atoms": 0.286}], "energy_above_that_mixture_meV_per_atom": 32}, "notes_on_the_results": {"notes": ["No lower state came from starting with parallel spins."]}, "run_times": {"relaxation_and_ground_state": ["The learned potential PET-MAD, first guess at the structure, which DFT may not use (7 atoms): 10 s on 4 vCPUs (AMD EPYC).", "r²SCAN single point, 5 runs (7 atoms): from 6 s (288 k-points, light settings) to 14 s (864 k-points) on 4 vCPUs (AMD EPYC), summing to 52 s.", "r²SCAN relaxation (7 atoms, 378 k-points, 6 steps): 6 s on 16 vCPUs (AMD EPYC).", "r²SCAN single point with band energies (7 atoms, 400 k-points, bands at 352 k-points): 6 s on 16 vCPUs (AMD EPYC).", "Together these used 7.3 vCPU-minutes."]}}